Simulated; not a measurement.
{"formula": "KVCl4", "space_group": "I4_1/amd", "property": "band gap", "method": {"name": "HSE06, without phonons or spin–orbit coupling", "program": "dft", "known_error": "In our tests on 44 magnetic insulators of 3d metals, HSE06 missed the measured gap, mostly an edge of absorption, by 0.7 eV on average, and was usually too wide."}, "notes": ["Excitations within a partly filled d shell can absorb light far below this gap.", "The remaining notes are on the crystal's structure and ground state.", "r²SCAN+U+rVV10 can choose the wrong magnetic order, or give one to a crystal that really has none."], "caution": "The crystal's structure or ground state is in some doubt; see the notes after the results.", "structure": {"origin_choice": 2, "cell": {"a": 9.652, "c": 8.15}, "sites": [["K", "4a", 0, 0.75, 0.125], ["V", "4b", 0, 0.25, 0.375], ["Cl", "16h", 0, 0.0664, 0.208]], "relaxed_in": "r²SCAN+U+rVV10 (U = 1 eV on V)", "starting_structure": "a calculated one from the Alexandria database"}, "values": {"band_gap_eV": 3.43, "gap_type": "direct", "valence_top_at": "Γ", "conduction_bottom_at": "Γ", "least_direct_gap_eV": 3.43, "sizes_of_the_largest_moments_within_atomic_spheres_μB": {"V": 1.66}}, "ground_state": {"method": "r²SCAN+U+rVV10", "program": "dft", "energy_above_hull_meV_per_atom": 95, "band_gap_eV": 2.15, "magnetic_order": "ferromagnetic", "kind_of_order_is_decided_in_this_method": false}, "notes_on_the_results": {"notes": ["Both edges belong to the majority spin.", "The remaining notes are on the crystal's structure and ground state.", "The magnetic order is undecided, since the lowest states are too close to rank with confidence.", "The gap depends on the order: in r²SCAN+U+rVV10 and on the same k-points, another state, with opposed spins and no net moment, has a gap that is 0.23 eV wider."]}, "run_times": {"this_property": ["HSE06 single point with band energies (12 atoms, 3×3×3 k-mesh, bands at 6 k-points, spin-polarised): 32 s on 16 vCPUs (Intel Xeon)."]}}